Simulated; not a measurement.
{"series": "Knocking H, kicked with any ligands of its own, off bare Si(100), with buckled dimers (p(2×2)), along the normal, after a modification (4 in the cell, or 3.4 per nm²)", "what_changes": "the modifier, and with it the site", "about": "These values are gathered from the members' own records, and the series may have further members that aren't given here. A pair of members is compared in the methods that have both. The methods disagree on it if two put it in opposite orders, each by more than any stated margin, and it's otherwise too close to tell if one is within that margin. Signs are counted likewise. A percentage is null where the mean size is within the margin. Agreement between methods doesn't show that they're right.", "quantities": [{"quantity": "the least kick that takes it off, in eV", "methods_and_checks": ["Molecular dynamics in r²SCAN in VASP, on few k-points, with each threshold found to within 3%. Where surfaces are compared, each has one site, chosen for its few bonds to the host, and beside a foreign atom if any is. It needn't be the easiest site. A group's atoms all get the same velocity, and the threshold for a recoil of just one of them could be quite different. A sample was searched again in other functionals. Three thresholds in r²SCAN were checked against electron-beam damage. A threshold's largest part is the energy to free an atom, which was checked by 24 elements' cohesive energies, without zero-point or spin–orbit terms. In r²SCAN those are a mean of 0.36 eV (6%) off, and the differences between elements 0.51 eV (25%), of which 94% have the right sign. The three thresholds meet the marks that were set beforehand, but those differences miss theirs, of 20%, so a comparison between elemental solids is rough."], "members": [{"member": "added H: H from atom 72, with 1 bond to Si", "r²SCAN": 3.6}, {"member": "added HBr: H from atom 72, with 1 bond to Si", "r²SCAN": 3.62}, {"member": "added HCl: H from atom 75, with 1 bond to Si", "r²SCAN": 3.62}, {"member": "added HF: H from atom 74, with 1 bond to Si", "r²SCAN": 3.6}]}, {"quantity": "the frozen removal energy, in eV", "methods_and_checks": ["In VASP, on few k-points. The energy to take the kicked atoms far away with every atom frozen, theirs and the slab's, as single points on the r²SCAN structure. The slab and the free atoms are each neutral, and each the lowest that a few starting spins led to. The other methods start from r²SCAN's electronic states, and only rVV10 has long-range dispersion. Nothing relaxes, so it's more than a desorption energy. It can't be measured."], "members": [{"member": "added H: H from atom 72, with 1 bond to Si", "r²SCAN": 3.5, "r²SCAN+rVV10": 3.51, "PBEsol": 3.49, "RPBE": 3.34, "HSE06": 3.49}, {"member": "added HBr: H from atom 72, with 1 bond to Si", "r²SCAN": 3.52, "r²SCAN+rVV10": 3.53, "PBEsol": 3.52, "RPBE": 3.35, "HSE06": 3.5}, {"member": "added HCl: H from atom 75, with 1 bond to Si", "r²SCAN": 3.52, "r²SCAN+rVV10": 3.53, "PBEsol": 3.52, "RPBE": 3.36, "HSE06": 3.5}, {"member": "added HF: H from atom 74, with 1 bond to Si", "r²SCAN": 3.49, "r²SCAN+rVV10": 3.51, "PBEsol": 3.5, "RPBE": 3.34, "HSE06": 3.48}], "agreement": {"margin": 0.1, "all methods": {"on_each_member's_sign": {"agree": 4, "disagree": 0}, "on_each_pair's_order": {"agree": 0, "disagree": 0, "too_close_to_tell": 6}}, "r²SCAN+rVV10 against r²SCAN": {"on_each_member's_sign": {"agree": 4, "disagree": 0}, "on_each_pair's_order": {"agree": 0, "disagree": 0, "too_close_to_tell": 6}, "mean_difference": 0.0125, "mean_absolute_difference_as_percent_of_the_mean_size": 0.4, "mean_absolute_difference_in_changes_between_members_as_percent_of_their_mean_size": null}, "PBEsol against r²SCAN": {"on_each_member's_sign": {"agree": 4, "disagree": 0}, "on_each_pair's_order": {"agree": 0, "disagree": 0, "too_close_to_tell": 6}, "mean_difference": 0.0, "mean_absolute_difference_as_percent_of_the_mean_size": 0.1, "mean_absolute_difference_in_changes_between_members_as_percent_of_their_mean_size": null}, "RPBE against r²SCAN": {"on_each_member's_sign": {"agree": 4, "disagree": 0}, "on_each_pair's_order": {"agree": 0, "disagree": 0, "too_close_to_tell": 6}, "mean_difference": -0.16, "mean_absolute_difference_as_percent_of_the_mean_size": 4.6, "mean_absolute_difference_in_changes_between_members_as_percent_of_their_mean_size": null}, "HSE06 against r²SCAN": {"on_each_member's_sign": {"agree": 4, "disagree": 0}, "on_each_pair's_order": {"agree": 0, "disagree": 0, "too_close_to_tell": 6}, "mean_difference": -0.015, "mean_absolute_difference_as_percent_of_the_mean_size": 0.4, "mean_absolute_difference_in_changes_between_members_as_percent_of_their_mean_size": null}}}]}